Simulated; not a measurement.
{"formula": "CsNaThBr6", "space_group": "P-31c", "property": "spin–orbit splittings at the band edges", "method": {"name": "r²SCAN with spin–orbit coupling", "program": "dft", "known_error": "In our tests on 11 semiconductors with no atom heavier than tellurium, r²SCAN's split-off energies were typically 5% under the measured ones (in Carrier and Wei, arXiv:cond-mat/0403409), while its gaps are usually too narrow, and its spin splittings have had only one test against measurement (Sakano et al., arXiv:1205.3005)."}, "notes": ["The bands, and so the gap, were made self-consistent with spin–orbit coupling, with no atom moved.", "The crystal has an inversion, which with time reversal keeps every level twofold, so no band's spins are split.", "The remaining notes are on the crystal's structure and ground state.", "The gap of a halide in r²SCAN+rVV10 is typically 25 to 35% too narrow, by our tests.", "With spin–orbit coupling a gap in r²SCAN+rVV10 is usually too narrow, so it needn't be nearer the real one than the gap without."], "values": {"r²SCAN_gap_without_the_coupling_eV": 4.58, "r²SCAN_gap_with_the_coupling_eV": 4.38, "valence_top_at": "Γ", "conduction_bottom_at": "Γ", "valence_spin_splitting_meV": 0, "valence_spin_splitting_coefficient_α_eV_Å": 0, "conduction_spin_splitting_meV": 0, "conduction_spin_splitting_coefficient_α_eV_Å": 0}, "structure": {"cell": {"a": 7.54, "c": 15.136}, "sites": [["Cs", "2b", 0, 0, 0], ["Na", "2c", "1/3", "2/3", 0.25], ["Th", "2d", "2/3", "1/3", 0.25], ["Br", "12i", 0.0089, 0.3834, 0.6397]], "relaxed_in": "r²SCAN+rVV10", "starting_structure": "a calculated one from the Alexandria database"}, "ground_state": {"method": "r²SCAN+rVV10", "program": "dft", "energy_above_hull_meV_per_atom": 52, "magnetic_order": "none"}, "notes_on_the_results": {"notes": ["Without the coupling, neither edge is a threefold level that lies clear of the other bands, so no split-off energy is given."]}, "run_times": {"this_property": ["r²SCAN single point, 2 runs (18 atoms): 16 s (18 k-points) and 33 s (75 k-points) on 4 vCPUs (Intel Xeon).", "r²SCAN single point with band energies, 3 runs (18 atoms, 18 k-points): from 16 s (bands at 31 k-points) to 22 s (bands at 38 k-points) on 16 vCPUs (Intel Xeon), summing to 55 s.", "r²SCAN+SOC single point with band energies (18 atoms, 18 k-points, with a search for the band edges over many further k-points): 17 s on 16 vCPUs (Intel Xeon).", "Together these used 22 vCPU-minutes."]}}